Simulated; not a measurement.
{"reaction": "[Ti(OMe)4]2 → 2 Ti(OMe)4", "what": "Splitting the dimer of tetramethoxotitanium, in the gas", "ligands": {"OMe": "methoxo"}, "about": "Each species is calculated as one uncharged molecule in vacuum, in its lowest form found, whatever its form in a real solid, liquid or vapour. Molecules are chosen to fill series, and some have never been made.", "series": ["Splitting the dimer of M(OMe)4, in the gas", "Splitting the dimer of TiZ4, in the gas"], "method": {"program": "The DFT code, in Gaussian basis sets, with all electrons and scalar relativity (X2C).", "structures": "Shapes, conformers and spins were searched with the learned potential OrbMol-v2. The lowest few of each spin were then relaxed in PBE0-D3(BJ), which also gave the harmonic vibrations. That used x2c-TZVPPall on C and H, and the energies' basis on other atoms.", "energies": "Single points on those structures, each with a search for lower electronic states, in x2c-TZVPPall (quadruple zeta from K on) with added diffuse functions, and with no counterpoise correction. Open shells are unrestricted, and so is a singlet where that lowers it. Each species has the spin that is lowest in ωB97M-V, which is the main method. ωB97M(2) is a double hybrid.", "thermal_terms": "An ideal gas at 1 bar, of rigid rotors with PBE0-D3(BJ)'s unscaled harmonic vibrations. The entropy of modes under about 100 cm⁻¹ is damped by Grimme's formula. Only one conformer counts, so entropies and free energies of floppy molecules are rough. All the methods share these terms, and the spin–orbit shift.", "charges_and_bond_orders": "Intrinsic charges and spin populations come from the DFT code's own form of intrinsic atomic orbitals, and bond orders are Wiberg–Mayer indices in similar orbitals.", "spin_orbit_coupling": "Only degenerate radicals' first-order lowering is counted, from their PBE0 orbitals, or for a free atom from the DFT code's built-in PBE atom."}, "check_against_measurements": "This reaction counts as unchecked, as the check had too few cases like it. On 20 measured enthalpies of splitting dimers (halides of Li, Na, K, Al, Ga, In, Sn and Fe, and Al2Me6), ωB97M-V is off by a mean of 5 kJ/mol (3.1%), and passes the marks that were set beforehand.", "check_of_the_search": "Of 139 random reactions that were searched again, with 2.5 times the effort and other random starts, 0 of 263 species and 2 of 32 saddles came out over 4 kJ/mol lower. The largest fall in a barrier was 41 kJ/mol (13%). The reaction enthalpies moved by a mean of 0.1 kJ/mol (0.04%). That leaves out 1 whose repeat hadn't ended.", "products_less_reactants": {"enthalpy_at_298_K_kJ_per_mol": {"ωB97M-V": 106.8, "PBE0-D3(BJ)": 93.3, "r²SCAN-D4": 100.5, "ωB97M(2)": 115.2}, "agreement": "The 4 values agree on its sign. They span 22 kJ/mol, or 20% of ωB97M-V's.", "its_parts_kJ_per_mol": {"ωB97M-V electronic energy": 112.7, "spin–orbit shift": 0.0, "PBE0-D3(BJ) zero-point energy": -11.0, "heating to 298 K": 5.2}, "PBE0-D3(BJ)_entropy_at_298_K_J_per_mol_K": 242, "ωB97M-V_Gibbs_energy_at_1_bar_kJ_per_mol": {"298 K": 35, "500 K": -8, "700 K": -47}, "D3(BJ)_dispersion's_part_of_PBE0's_value_kJ_per_mol": 39.7}, "ceilings_on_the_rate": {"method": "A rough ceiling, as no path was searched: the equilibrium constant, times the rate at which the two products would rejoin if every collision of hard spheres 5 Å across did so, and at most kT/h. A barrier to rejoining, a change of spin or the need to line up makes the real rate lower, perhaps by powers of ten. It's the forward rate alone, in the high-pressure limit, so a small molecule at a reactor's pressure can be far slower, and a surface far faster. The rates aren't checked against measurements, and an error of 10 kJ/mol changes one 8-fold at 300 °C. The methods share their entropies, whose error can be tenfold too, and isn't in the spread.", "200 °C": {"log10_of_the_rate_per_s": {"ωB97M-V": 9.6, "PBE0-D3(BJ)": 11.1, "r²SCAN-D4": 10.3, "ωB97M(2)": 8.7}, "spread_across_methods_in_powers_of_ten": 2.4, "in_ωB97M-V": {"set_by": "the products' parting", "ΔH_kJ_per_mol": 104, "log10_of_the_prefactor_of_exp(−ΔH/RT)_per_s": 21.1}}, "300 °C": {"log10_of_the_rate_per_s": {"ωB97M-V": 11.3, "PBE0-D3(BJ)": 12.6, "r²SCAN-D4": 11.9, "ωB97M(2)": 10.6}, "spread_across_methods_in_powers_of_ten": 2.0, "in_ωB97M-V": {"set_by": "the products' parting", "ΔH_kJ_per_mol": 103, "log10_of_the_prefactor_of_exp(−ΔH/RT)_per_s": 20.7}}, "400 °C": {"log10_of_the_rate_per_s": {"ωB97M-V": 12.5, "PBE0-D3(BJ)": 13.1, "r²SCAN-D4": 13.0, "ωB97M(2)": 11.9}, "spread_across_methods_in_powers_of_ten": 1.3, "at the cap that kT/h sets": ["PBE0-D3(BJ)"], "in_ωB97M-V": {"set_by": "the products' parting", "ΔH_kJ_per_mol": 101, "log10_of_the_prefactor_of_exp(−ΔH/RT)_per_s": 20.4}}}, "species": [{"species": "[Ti(OMe)4]2", "name": "tetramethoxotitanium dimer", "formula": "C8H24O8Ti2", "spin": "singlet", "starts_relaxed": {"by the learned potential": 88, "by DFT, until clearly higher": 3}, "in_PBE0-D3(BJ)": {"bonds_to_the_centre": [{"ligand": "OMe", "count": 6, "distances_Å": {"Ti–O": 1.801}, "bond_order": 0.96, "relaxed_force_constant_N_per_m": 312, "ligand's_intrinsic_charge_e": -0.37}, {"ligand": "OMe", "count": 2, "binds": "bridging", "distances_Å": {"Ti–O": [1.944, 2.105]}, "sum_of_those_bonds'_orders": 0.89, "ligand's_intrinsic_charge_e": -0.42}], "angles_degrees": {"O–Ti–O": [72, 89, 90, 94, 97, 100, 115, 118, 124, 165]}, "distance_between_the_centres_Å": 3.277, "bond_order_between_the_centres": 0.0, "centre's_charge_e": {"intrinsic": 1.53, "Bader": 2.35}, "dipole_moment_D": 0.04, "highest_filled_level_eV": -7.52, "orbital_gap_eV": 6.49, "zero_point_energy_kJ_per_mol": 884.4, "entropy_at_298_K_J_per_mol_K": 802, "strongest_harmonic_infrared_bands_[cm⁻¹,km/mol]": [[581, 518], [1150, 626], [1159, 463], [1183, 589], [3001, 596]], "atoms_Å": "Ti 0.000 0.000 0.000; C 0.414 -2.112 -2.117; O 0.145 -0.859 -1.577; H 0.764 -2.811 -1.349; H 1.183 -2.032 -2.893; H -0.488 -2.531 -2.575; C -2.143 -0.752 2.017; O -0.804 -0.788 1.585; H -2.177 -0.699 3.109; H -2.661 -1.662 1.704; H -2.647 0.121 1.600; C -2.466 0.991 -1.382; O -1.471 0.964 -0.413; H -3.400 0.571 -0.991; H -2.166 0.412 -2.263; H -2.664 2.023 -1.691; C 1.254 2.673 -0.140; O 1.192 1.333 0.242; H 1.758 3.255 0.638; H 1.820 2.784 -1.071; H 0.251 3.087 -0.291; Ti 0.586 -2.130 2.420; C 0.189 0.030 4.489; O 0.457 -1.235 3.978; H -0.169 0.709 3.706; H -0.574 -0.032 5.272; H 1.093 0.463 4.929; C 2.721 -1.396 0.393; O 1.379 -1.365 0.817; H 2.762 -1.418 -0.699; H 3.243 -0.498 0.735; H 3.217 -2.283 0.789; C 3.075 -3.078 3.790; O 2.062 -3.083 2.839; H 3.999 -2.662 3.372; H 2.787 -2.478 4.661; H 3.286 -4.100 4.122; C -0.664 -4.798 2.646; O -0.606 -3.471 2.221; H -1.177 -5.404 1.892; H -1.220 -4.879 3.586; H 0.340 -5.208 2.799"}}, {"species": "Ti(OMe)4", "name": "tetramethoxotitanium", "formula": "C4H12O4Ti", "spin": "singlet", "starts_relaxed": {"by the learned potential": 32, "by DFT, until clearly higher": 2}, "in_PBE0-D3(BJ)": {"bonds_to_the_centre": [{"ligand": "OMe", "count": 4, "distances_Å": {"Ti–O": 1.792}, "bond_order": 0.96, "relaxed_force_constant_N_per_m": 346, "ligand's_intrinsic_charge_e": -0.38}], "angles_degrees": {"O–Ti–O": [109, 110]}, "centre's_charge_e": {"intrinsic": 1.51, "Bader": 2.32}, "dipole_moment_D": 0.08, "highest_filled_level_eV": -7.65, "orbital_gap_eV": 7.07, "zero_point_energy_kJ_per_mol": 436.7, "entropy_at_298_K_J_per_mol_K": 522, "strongest_harmonic_infrared_bands_[cm⁻¹,km/mol]": [[644, 595], [1167, 660], [1192, 1171], [3005, 403], [3076, 275]], "atoms_Å": "Ti 0.000 0.000 0.000; C -1.435 -0.094 2.677; O -1.194 -0.239 1.314; H -0.596 0.398 3.181; H -2.335 0.509 2.838; H -1.592 -1.073 3.140; C 0.354 -2.254 -2.008; O 0.362 -1.560 -0.803; H 1.362 -2.606 -2.247; H 0.006 -1.621 -2.831; H -0.305 -3.126 -1.939; C -1.805 1.880 -1.556; O -0.682 1.138 -1.204; H -2.161 1.580 -2.547; H -1.558 2.946 -1.591; H -2.620 1.736 -0.839; C 2.861 0.397 0.924; O 1.514 0.661 0.696; H 3.149 -0.582 0.526; H 3.071 0.407 1.998; H 3.481 1.162 0.447"}}], "notes_on_the_results": {"remarks": ["The dimer is bridged by 2 OMe."]}, "run_times": ["search over shapes, conformers and spins, with the learned potential OrbMol-v2, 2 runs (21 to 42 atoms): 110 to 1,479 s each on 4 vCPUs (AMD EPYC).", "PBE0-D3(BJ) relaxations and vibrations, in the DFT code (42 atoms): 5,307 s on 16 vCPUs (AMD EPYC).", "single points in four functionals, with PBE0's charges and bond orders, in the DFT code (42 atoms): 458 s on 16 vCPUs (AMD EPYC).", "PBE0-D3(BJ) relaxations and vibrations, in the DFT code (21 atoms): 201 s on 8 vCPUs (AMD EPYC).", "single points in four functionals, with PBE0's charges and bond orders, in the DFT code (21 atoms): 91 s on 8 vCPUs (AMD EPYC)."]}